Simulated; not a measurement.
{"formula": "FeCo", "space_group": "P4mm", "property": "plasma frequency and Fermi velocity", "method": {"name": "r²SCAN", "program": "The DFT code and BoltzTraP2 26.3.1", "known_error": "In our tests on 28 metals, its plasma frequencies missed the measured ones by 13% in the median and were mostly too high, most of all in the magnets Fe and FeSn, at 1.7 and 2.6 times the measured."}, "notes": ["BoltzTraP2 interpolated the bands from 3750 irreducible k-points. The sums over the Fermi surface are at 300 K, without spin–orbit coupling. The plasma frequency is Drude's, unscreened. All electrons are taken to have one mean free path λ, which isn't calculated. Correlations that make electrons heavier are left out.", "These are the figures of the magnetic order that is given, and can change much with that order.", "The remaining notes are on the crystal's structure and ground state.", "r²SCAN puts the magnetic metals Cr, Fe and Co too low in energy beside many of their compounds, so one that has been made can seem unstable, most of all where that element is among its competing phases.", "r²SCAN can give a metal moments that are too large, or that the real one lacks, and can choose the wrong order."], "values": {"plasma_frequency_eV": 6.61, "rms_fermi_velocity_1e5_m_per_s": 6.47, "resistivity_times_mean_free_path_1e-16_ohm_m2": 10.3, "lowest_plasma_frequency_eV": 6.56, "highest_plasma_frequency_eV": 6.64, "resistivity_times_mean_free_path_along_best_axis_1e-16_ohm_m2": 9.54, "resistivity_times_mean_free_path_along_worst_axis_1e-16_ohm_m2": 12.2, "spin_polarisation_of_current_percent": 87}, "structure": {"cell": {"a": 2.827, "c": 11.419}, "sites": [["Fe", "1a", 0, 0, 0], ["Fe", "1a", 0, 0, 0.2486], ["Fe", "1a", 0, 0, 0.4986], ["Fe", "1b", 0.5, 0.5, 0.8674], ["Co", "1a", 0, 0, 0.7463], ["Co", "1b", 0.5, 0.5, 0.1236], ["Co", "1b", 0.5, 0.5, 0.3722], ["Co", "1b", 0.5, 0.5, 0.6204]], "relaxed_in": "r²SCAN", "starting_structure": "a calculated one from the Alexandria database"}, "ground_state": {"method": "r²SCAN", "program": "dft", "energy_above_hull_meV_per_atom": 45, "magnetic_order": "ferromagnetic"}, "notes_on_the_results": {"notes": ["The plasma frequency is 6.64 eV in the ab plane and 6.56 along c, with a root mean square of 6.61.", "The resistivity times λ is 9.54 × 10⁻¹⁶ Ω m² in the ab plane and 12.2 along c, with a harmonic mean of 10.3.", "The mean plasma frequency is 6.39 eV for the majority spin and 1.71 eV for the minority spin, which add in squares. In these sums the two spins have 0.13 and 0.32 states per eV and atom, with root-mean-square velocities of 11.6 and 1.99 × 10⁵ m/s. With one relaxation time, the current's spin polarisation is 87%, in favour of the majority spin.", "The remaining notes are on the crystal's structure and ground state.", "The crystal lies 45 meV per atom above another structure of this formula, a measured one (COD 9004229) in space group Pm-3m."]}, "run_times": {"this_property": ["r²SCAN single point with band energies, 21 runs (8 atoms, 972 k-points, spin-polarised): from 19 s (bands at 225 k-points) to 2.1 min (bands at 417 k-points) on 16 vCPUs, summing to 16 min.", "BoltzTraP2, band interpolation and Boltzmann transport, 4 runs (8 atoms, 15 bands): from 29 s (90 irreducible k-points) to 37 s (1,356 irreducible k-points) on 4 vCPUs (Intel Xeon), summing to 2.1 min.", "BoltzTraP2, band interpolation and Boltzmann transport (8 atoms, 15 bands, 3,750 irreducible k-points): 1.9 min on 32 vCPUs (AMD EPYC).", "Together these used 5.4 vCPU-hours."]}}